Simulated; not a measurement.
{"formula": "SrCu3Hf4O12", "space_group": "Im-3", "property": "magnetic ground state among collinear orders", "method": {"name": "r²SCAN", "program": "dft", "known_error": "On insulators without a U in our tests, it told rightly whether a magnet has a net moment or is an antiferromagnet in 124 of 135, missed measured ordered moments by 0.4 μB on average, and gave an order to 9 of 22 that really have none. Its competing phases and elements may have used any of our builds. Put on one zero, their energies agreed within 0.13 meV per atom in nine of ten, but about one magnetic run in fifty ended in another state."}, "notes": ["The moments are spins alone, and a site's is that within a sphere whose radius is about 0.4 of its atom's shortest bond.", "The values with spin–orbit coupling rest on a further run, with no atom moved and the spins started along c. All the others leave it out."], "caution": "Some of these results are doubtful; see the notes after them.", "values": {"magnetic_order": "antiferromagnetic", "kind_of_order_is_decided_in_this_method": true, "net_moment_μB_per_formula_unit": 0.0, "site_moments_μB": {"Cu": [0.67, -0.67], "O": [0.07, -0.07]}, "with_spin_orbit": {"sizes_of_spin_moments_μB": {"Cu": 0.66}}, "without_it_on_the_same_k_points": {"sizes_of_spin_moments_μB": {"Cu": 0.67}}, "list_of_orders": [{"order": "the ground state's order (spins opposed in all of the Cu–Cu pairs at 3.88 Å)", "energy_meV_per_magnetic_atom": -3.5}, {"order": "spins opposed in 1/3 of the Cu–Cu pairs at 3.88 Å", "energy_meV_per_magnetic_atom": -2.0}, {"order": "parallel spins", "energy_meV_per_magnetic_atom": 0}, {"order": "spins opposed in 2/3 of the Cu–Cu pairs at 3.88 Å", "energy_meV_per_magnetic_atom": 2.2}]}, "structure": {"cell": {"a": 7.759}, "sites": [["Sr", "2a", 0, 0, 0], ["Cu", "6b", 0, 0.5, 0.5], ["Hf", "8c", 0.25, 0.25, 0.25], ["O", "24g", 0, 0.1703, 0.309]], "relaxed_in": "r²SCAN", "starting_structure": "a calculated one from the Alexandria database"}, "ground_state": {"method": "r²SCAN", "program": "dft", "energy_above_hull_meV_per_atom": 52}, "notes_on_the_results": {"notes": ["By their coarse meshes of k-points, the list's energies can be several meV off.", "Spins are opposed in all of the Cu–Cu pairs at 3.88 Å and in none at 5.49 Å. The spins form alternating (111) layers, 2.2 Å apart.", "This is the lowest state found from five collinear starts. The list's distances and energies, per Cu, are from rougher runs with fewer k-points, on the structure relaxed from parallel spins. With the full k-points, and relaxed only where that promised a gain, this state lies 3.5 meV per Cu below parallel spins. Relaxing this order promised next to no gain, so its structure is the one to which the parallel start relaxed. The list leaves out the state without moments, which lies at +413.", "Without a U, the gap in r²SCAN of a compound with moments on an open d shell can be several times too narrow."]}}